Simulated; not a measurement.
{"formula": "PtSe2", "space_group": "P-3m1", "property": "the electronic and static permittivities, Born charges and optical vibrations at Γ", "method": {"name": "the dielectric response, starting from the crystal as relaxed in PBE", "program": "our DFT code", "run_in": "PBE", "as_run": ["Our DFT code calculated the response to a field and the vibrations at Γ by perturbation theory in PBE, for the relaxed crystal. The k-mesh may be coarse for the vibrations. It wasn't refined further, since a small error in their forces would change the static permittivity by under 4%."], "by_quantity": ["birefringence: PBE, of the electrons alone, at long wavelengths; in size", "refractive index: PBE, of the electrons alone, at long wavelengths"], "in_general": "Perturbation theory gives the electronic permittivity and, except in most magnets, the Born charges. Where it can't take the ground state's functional, another stands in. Harmonic vibrations give the ions' part. Against measurements, r²SCAN's electronic permittivity was typically 5% off (HSE06's 2%), at worst 31% high or 66% low, and the top frequency 3%. Across 120 crystals, r²SCAN's static permittivity was typically 4% off below 20, and 21% above. Our DFT code gives the electrons' response and force constants. A repeat uses VASP. Our own scripts take slopes where runs give only forces or Berry phases, impose symmetry and sum rules, find the modes, and apply Gonze and Lee's formulas.", "caveats": ["In our tests r²SCAN's ε∞ was 7% above measurement in GaAs, but 29% in Cu₂O, whose band edge has d states."]}, "notes": ["Our DFT code calculated the response to a field and the vibrations at Γ by perturbation theory in PBE, for the relaxed crystal. The k-mesh may be coarse for the vibrations. It wasn't refined further, since a small error in their forces would change the static permittivity by under 4%."], "caution": "Some of these results are doubtful; see the notes after them.", "values": {"electronic_permittivity": 12.96, "static_permittivity": 13.6, "refractive_index": 3.6, "birefringence": 1.795, "lowest_optical_vibration_at_Γ_in_cm⁻¹": 170, "highest_vibration_at_Γ_without_the_longitudinal_shift_in_cm⁻¹": 222, "highest_vibration_at_Γ_with_the_longitudinal_shift_in_cm⁻¹": 222}, "structure": {"cell": {"a": 3.751, "c": 6.499}, "sites": [["Pt", "1a", 0, 0, 0], ["Se", "2d", "1/3", "2/3", 0.2011]], "relaxed_in": "PBE", "starting_structure": "a measured one from the Crystallography Open Database"}, "notes_on_the_results": {"notes": ["Electronic permittivity ε∞, with the ions held: 16.79 in the plane of a and b and 5.30 along c, with a mean of 12.96. Well below the gap and above the vibrations, the mean gives a refractive index of 3.600, and the birefringence is 1.795, with the lower index for a field along c. In PBE, whose gaps are usually too narrow, the least direct gap is only 1.01 eV, so the index and the figures that follow from it may be too large. In our tests r²SCAN's ε∞ was 7% above measurement in GaAs, but 29% in Cu₂O, whose band edge has d states.", "Born charges in e, as means over directions: Pt +1.56 (principal values −0.08, +2.38 and +2.38), Se −0.78 (principal values −1.19, −1.19 and +0.04).", "Static permittivity, with the ions free and the cell held: 17.7 in the plane of a and b and 5.30 along c, with a mean of 13.6. Of the 0.60 that the ions add to the mean, 0.60 comes from the vibration at 213 cm⁻¹ (kinetic energy 55% Se and 45% Pt). The polar vibrations' mean frequency, weighted by what each adds and taken over inverse squares, is 213 cm⁻¹.", "Optical vibrations at Γ, without the longitudinal shift, in cm⁻¹: 170 (×2), 196, 213* (×2), 222*. Those marked * are infrared-active. The lowest one's kinetic energy is 100% Se, and the highest one's 55% Se and 45% Pt. With the field that a long polar wave brings, the highest frequency in any direction is 222 cm⁻¹."], "on_the_method": {"caveats": ["In PBE, whose gaps are usually too narrow, the least direct gap is only 1.01 eV, so the index and the figures that follow from it may be too large.", "Its layers, chains or molecules are all but unbound in this functional, so its volume probably depends on where the relaxation stopped."]}}, "run_times": {"this_calculation": ["Our DFT code, PBE DFPT Γ-point phonons, permittivity and Born charges with their ground state (3 atoms, 320 k-points, 600-point k-mesh for the field's response in a reduced basis): 84 s on 4 vCPUs (Intel Xeon)."]}}